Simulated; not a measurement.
{"formula": "SrCaSn2O6", "space_group": "Pmn2_1", "property": "electric field gradients and quadrupole couplings", "method": {"name": "r²SCAN", "program": "dft", "known_error": "In our tests on 74 crystals, 83 quadrupole couplings of various elements lay typically 10% from the measured ones, and within 25% four times in five, though small ones can be far off."}, "notes": ["The gradients are for atoms at rest. Vzz is the tensor's principal value of largest size. A coupling is the size of eQVzz/h, for the isotope's tabulated quadrupole moment Q (Stone, IAEA, INDC(NDS)-0833, 2021). A site's number counts its element's sites in the structure's order.", "Spin–orbit coupling is left out, which can move the gradients at and beside Sn. In our tests it moved some heavy elements' by next to nothing, and Bi's in Bi₂Se₃ by over half.", "The remaining notes are on the crystal's structure and ground state.", "The gap in r²SCAN is typically 20 to 30% too narrow, by our tests."], "caution": "Some of these results are doubtful; see the notes after them.", "structure": {"cell": {"a": 7.989, "b": 5.718, "c": 5.622}, "sites": [["Sr", "2a", 0, 0.218, 0], ["Ca", "2a", 0, 0.698, 0.4785], ["Sn", "4b", 0.2493, 0.7526, 0.9925], ["O", "2a", 0, 0.2821, 0.5675], ["O", "2a", 0, 0.7719, 0.8938], ["O", "4b", 0.2009, 0.9524, 0.2926], ["O", "4b", 0.2068, 0.4676, 0.2087]], "relaxed_in": "r²SCAN", "starting_structure": "a calculated one from the Open Quantum Materials Database"}, "values": {"sites": {"Sr": {"Vzz_1e21_V_per_m2": -5.67, "asymmetry": 0.43, "isotope": "87Sr", "quadrupole_coupling_size_MHz": 41.8, "highest_NQR_line_MHz": 6.86}, "Ca": {"Vzz_1e21_V_per_m2": -2.21, "asymmetry": 0.14, "isotope": "43Ca", "quadrupole_coupling_size_MHz": 2.18, "highest_NQR_line_MHz": 0.466}, "Sn": {"Vzz_1e21_V_per_m2": 1.26, "asymmetry": 0.84}, "O1": {"Vzz_1e21_V_per_m2": 9.47, "asymmetry": 0.08, "Vzz_axis": "along a", "isotope": "17O", "quadrupole_coupling_size_MHz": 5.86, "highest_NQR_line_MHz": 1.76}, "O2": {"Vzz_1e21_V_per_m2": 8.97, "asymmetry": 0.26, "Vzz_axis": "along a", "isotope": "17O", "quadrupole_coupling_size_MHz": 5.56, "highest_NQR_line_MHz": 1.64}, "O3": {"Vzz_1e21_V_per_m2": 9.01, "asymmetry": 0.17, "Vzz_axis": "at 16° to its shortest bond (to Sn)", "isotope": "17O", "quadrupole_coupling_size_MHz": 5.58, "highest_NQR_line_MHz": 1.66}, "O4": {"Vzz_1e21_V_per_m2": 9.35, "asymmetry": 0.13, "Vzz_axis": "towards a neighbouring Sn", "isotope": "17O", "quadrupole_coupling_size_MHz": 5.79, "highest_NQR_line_MHz": 1.73}}}, "ground_state": {"method": "r²SCAN", "program": "dft", "energy_above_hull_meV_per_atom": 10, "magnetic_order": "none"}, "notes_on_the_results": {"notes": ["By Löwdin's projections, O1's p orbital along the axis of Vzz holds 1.54 electrons, and the two across it 1.78 each on average; O3's p orbital along the axis of Vzz holds 1.54 electrons, and the two across it 1.77 each on average; O4's p orbital along the axis of Vzz holds 1.54 electrons, and the two across it 1.78 each on average. These counts move charge from anions to cations, so they compare only between sites with like neighbours, and to about 0.03 electron. In our tests such counts followed large changes of a gradient, but not always those of about 10%.", "Where the asymmetry is near 1, Vzz's sign and axis say little."]}, "run_times": {"this_property": ["r²SCAN single point with electric field gradients (20 atoms, 150 k-points): 28 s on 4 vCPUs (AMD EPYC).", "r²SCAN single point (20 atoms, 150 k-points): 50 s on 4 vCPUs (AMD EPYC).", "Together these used 5.2 vCPU-minutes."]}}